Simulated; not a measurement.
{"formula": "Mg4In2Ga3", "space_group": "C2/m", "property": "electric field gradients and quadrupole couplings", "method": {"name": "r²SCAN", "program": "dft", "known_error": "In our tests on 74 crystals, 83 quadrupole couplings of various elements lay typically 10% from the measured ones, and within 25% four times in five, though small ones can be far off."}, "notes": ["The gradients are for atoms at rest. Vzz is the tensor's principal value of largest size. A coupling is the size of eQVzz/h, for the isotope's tabulated quadrupole moment Q (Stone, IAEA, INDC(NDS)-0833, 2021). A site's number counts its element's sites in the structure's order.", "Spin–orbit coupling is left out, which can move the gradients at and beside In. In our tests it moved some heavy elements' by next to nothing, and Bi's in Bi₂Se₃ by over half."], "caution": "Some of these results are doubtful; see the notes after them.", "structure": {"cell": {"a": 9.419, "b": 4.38, "c": 9.381, "beta": 107.76}, "sites": [["Mg", "4i", 0.0151, 0, 0.3408], ["Mg", "4i", 0.337, 0, 0.1094], ["In", "4i", 0.3256, 0, 0.7728], ["Ga", "2a", 0, 0, 0], ["Ga", "4i", 0.3471, 0, 0.4448]], "relaxed_in": "r²SCAN", "starting_structure": "a calculated one from the Alexandria database"}, "values": {"sites": {"Mg1": {"Vzz_1e21_V_per_m2": 0.06, "asymmetry": 0.69, "isotope": "25Mg", "quadrupole_coupling_size_MHz": 0.268, "highest_NQR_line_MHz": 0.075}, "Mg2": {"Vzz_1e21_V_per_m2": 0.3, "asymmetry": 0.42, "isotope": "25Mg", "quadrupole_coupling_size_MHz": 1.45, "highest_NQR_line_MHz": 0.421}, "In": {"Vzz_1e21_V_per_m2": -7.25, "asymmetry": 0.7, "isotope": "115In", "quadrupole_coupling_size_MHz": 135, "highest_NQR_line_MHz": 21.6}, "Ga1": {"Vzz_1e21_V_per_m2": -3.05, "asymmetry": 0.71, "Vzz_axis": "at 30° to its shortest bond (to Mg)", "isotope": "69Ga", "quadrupole_coupling_size_MHz": 12.6, "highest_NQR_line_MHz": 6.82}, "Ga2": {"Vzz_1e21_V_per_m2": 1.8, "asymmetry": 0.6, "Vzz_axis": "at 77° to its shortest bond (to Ga)", "isotope": "69Ga", "quadrupole_coupling_size_MHz": 7.43, "highest_NQR_line_MHz": 3.93}}}, "ground_state": {"method": "r²SCAN", "program": "dft", "energy_above_hull_meV_per_atom": 82, "magnetic_order": "none"}, "notes_on_the_results": {"notes": ["By Löwdin's projections, Ga1's p orbital along the axis of Vzz holds 1.10 electrons, and the two across it 0.84 each on average; Ga2's p orbital along the axis of Vzz holds 0.79 electrons, and the two across it 0.82 each on average. These counts move charge from anions to cations, so they compare only between sites with like neighbours, and to about 0.03 electron. In our tests such counts followed large changes of a gradient, but not always those of about 10%.", "At Mg1, Mg2 and In, a coarser mesh of k-points may change the gradient by up to a quarter, or by 0.04 × 10²¹ V/m² where it is small."]}, "run_times": {"this_property": ["r²SCAN single point with electric field gradients, 2 runs (9 atoms): 17 s (1,152 k-points) and 37 s (2,304 k-points) on 16 vCPUs (AMD EPYC).", "r²SCAN single point (9 atoms, 576 k-points): 13 s on 16 vCPUs (AMD EPYC).", "Together these used 18 vCPU-minutes."]}}